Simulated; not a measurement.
{"material": "amorphous Ga₀.₈Zn₀.₂O₁.₄ on InP", "family": "amorphous insulators on silicon, germanium and other cubic channels", "design": {"channel": "InP", "host": "Ga", "guest": "Zn", "share": 0.2, "nitrogen": 0}, "what": "one periodic stack of amorphous Ga₀.₈Zn₀.₂O₁.₄ and InP(001), with two interfaces", "formula": "Ga60In48Zn15O117P40", "method": "A stack is periodic, with two abrupt interfaces on InP(001), and has no native oxide, interlayer, hydrogen or fixed charge. Both of the channel's faces end in In. The insulator has just enough extra anions to take the electrons of the faces' cut bonds. The insulator was melted and quenched between the faces by the learned potential PET-MAD, with every mass set to 25 u, under restraints that keep the channel whole, its back bonds free of anions, the anions apart and the film unpolarised. Then r²SCAN relaxed it for up to about eight steps at one k-point, with the channel's inner planes held, and lined up the two sides by the potentials at their atoms. The insulator's edges are medians over 6 cells of the glass alone, which PET-MAD quenched and r²SCAN relaxed. They are from PBE0 with 1/ε∞ of exact exchange, in one snapshot of PET-MAD's zero-point and 300 K vibrations. The channel's edges are HSE06's at r²SCAN's lattice, with the valence edge raised as spin–orbit coupling raises r²SCAN's. The code is our DFT code, but for the channel's lattice and spin–orbit shift and the glass's ε∞, which are VASP's.", "check_against_measurements": {"summary": "This method failed its check, against internal photoemission from one group on 12 channels and photoemission from seven groups on silicon. Between channels, a change in the insulator's conduction edge over the channel's valence edge was 0.68 eV off (root mean square), where 0.5 was allowed and predicting no change gives 0.70. A change of insulator was 0.69 eV off for electrons, against 0.64, and 0.87 for holes, against 0.92. Without silica, both were about twice as far off as predicting no change. Against internal photoemission, the conduction edges of insulators other than silica lay 0.5 eV too low on silicon, on average, and 0.5 eV too high on germanium. Barriers for holes were 0.7 eV too high on average, and Al₂O₃'s and HfO₂'s on silicon 0.9 to 2.3 eV too high. Nine of the alloy channels weren't compared, SiGe among them. The channel's gap, which the barrier for electrons subtracts, is unchecked, as are the density, the permittivity and the bonds.", "properties": {}}, "caveats": ["The potential feels no long-range field, and it sets where the ions near the interface end up, and so the interface's dipole. Melting eight pairs again in r²SCAN moved their mean barriers by up to 0.7 eV, and the standard errors leave that out.", "A stack has a gap if r²SCAN gives it over 0.3 eV at its one k-point. The others are averaged in, and the mean is unsound if they are the majority.", "By our own rule, a cell is partly crystallised if its cations' strongest Bragg peak is over half a perfect crystal's. Glassy ones have 0.15 to 0.4 of it, and some lie between.", "The hybrid's gaps of these glasses can miss those of real films by about 2 eV either way. Silica's is 9.9 eV against a measured 8.9 (Afanas'ev and Stesmans, 2000)."], "this_stack": {"electron_barrier_ev": 0.884, "hole_barrier_ev": 2.427, "r2scan_gap_at_one_k_point_ev": 1.588}, "mean_of_all_stacks": {"electron_barrier_ev": 0.401, "hole_barrier_ev": 2.91, "percent_with_a_gap": 100.0}, "partly_crystallised": false, "strongest_bragg_peak_of_the_cations": 0.157, "mean_atom_of_the_channel_faces": {"bonds_to_insulator_anions": 2.5, "bonds_to_insulator_cations": 0.312, "bonds_along_the_face": 0.125, "share_with_under_four_bonds": 0.0}, "largest_force_left_ev_angstrom": 0.067, "quench_ps": 15.0, "structure_from_learned_potential": {"lattice_angstrom": [[11.81, 0.0, 0.0], [0.0, 11.81, 0.0], [0.0, 0.0, 34.575]], "sites_fractional": [["In", 0.0161, 0.0074, 0.4329], ["In", 0.2638, 0.2505, 0.4247], ["In", 0.9928, 0.4719, 0.421], ["In", 0.2848, 0.7682, 0.4359], ["In", 0.5301, 0.9908, 0.4421], ["In", 0.7591, 0.2501, 0.4195], ["In", 0.4925, 0.4856, 0.4143], ["In", 0.7887, 0.7694, 0.4298], ["P", 0.1359, 0.3705, 0.3815], ["P", 0.3945, 0.1143, 0.3902], ["P", 0.1376, 0.874, 0.3904], ["P", 0.3756, 0.6368, 0.3827], ["P", 0.6352, 0.3751, 0.3792], ["P", 0.8909, 0.1199, 0.3834], ["P", 0.6318, 0.8684, 0.3893], ["P", 0.8853, 0.6263, 0.3844], ["In", 0.0032, 0.2498, 0.3403], ["In", 0.2558, 0.0033, 0.3451], ["In", 0.0104, 0.7574, 0.343], ["In", 0.2534, 0.5072, 0.3409], ["In", 0.4979, 0.2432, 0.3421], ["In", 0.7508, 0.9988, 0.344], ["In", 0.5069, 0.7561, 0.342], ["In", 0.7575, 0.5103, 0.34], ["P", 0.125, 0.125, 0.2989], ["P", 0.375, 0.375, 0.2989], ["P", 0.125, 0.625, 0.2989], ["P", 0.375, 0.875, 0.2989], ["P", 0.625, 0.125, 0.2989], ["P", 0.875, 0.375, 0.2989], ["P", 0.625, 0.625, 0.2989], ["P", 0.875, 0.875, 0.2989], ["In", 0.0, 0.0, 0.2562], ["In", 0.25, 0.25, 0.2562], ["In", 0.0, 0.5, 0.2562], ["In", 0.25, 0.75, 0.2562], ["In", 0.5, 0.0, 0.2562], ["In", 0.75, 0.25, 0.2562], ["In", 0.5, 0.5, 0.2562], ["In", 0.75, 0.75, 0.2562], ["P", 0.125, 0.375, 0.2135], ["P", 0.375, 0.125, 0.2135], ["P", 0.125, 0.875, 0.2135], ["P", 0.375, 0.625, 0.2135], ["P", 0.625, 0.375, 0.2135], ["P", 0.875, 0.125, 0.2135], ["P", 0.625, 0.875, 0.2135], ["P", 0.875, 0.625, 0.2135], ["In", 0.0, 0.25, 0.1708], ["In", 0.25, 0.0, 0.1708], ["In", 0.0, 0.75, 0.1708], ["In", 0.25, 0.5, 0.1708], ["In", 0.5, 0.25, 0.1708], ["In", 0.75, 0.0, 0.1708], ["In", 0.5, 0.75, 0.1708], ["In", 0.75, 0.5, 0.1708], ["P", 0.125, 0.125, 0.1281], ["P", 0.375, 0.375, 0.1281], ["P", 0.125, 0.625, 0.1281], ["P", 0.375, 0.875, 0.1281], ["P", 0.625, 0.125, 0.1281], ["P", 0.875, 0.375, 0.1281], ["P", 0.625, 0.625, 0.1281], ["P", 0.875, 0.875, 0.1281], ["In", 0.9901, 0.0096, 0.0865], ["In", 0.249, 0.2567, 0.0857], ["In", 0.9956, 0.5048, 0.0866], ["In", 0.2547, 0.7461, 0.0857], ["In", 0.5144, 0.9896, 0.0872], ["In", 0.7372, 0.2593, 0.0831], ["In", 0.5057, 0.4936, 0.0814], ["In", 0.7518, 0.7469, 0.0846], ["P", 0.126, 0.3877, 0.0438], ["P", 0.3975, 0.133, 0.0505], ["P", 0.1286, 0.889, 0.0485], ["P", 0.3681, 0.619, 0.0399], ["P", 0.6201, 0.3703, 0.0349], ["P", 0.8601, 0.1212, 0.0414], ["P", 0.6416, 0.8804, 0.0411], ["P", 0.8711, 0.6179, 0.0406], ["In", 0.9691, 0.2783, 0.0112], ["In", 0.2706, 0.0074, 0.0125], ["In", 0.0082, 0.7561, 0.0115], ["In", 0.2249, 0.5121, 0.9919], ["In", 0.4815, 0.1609, 0.9837], ["In", 0.7685, 0.9977, 0.9854], ["In", 0.4876, 0.7698, 0.0078], ["In", 0.7424, 0.4987, 0.9883], ["Zn", 0.0528, 0.6233, 0.9262], ["Ga", 0.2104, 0.6399, 0.6668], ["Ga", 0.4888, 0.4001, 0.9377], ["Zn", 0.6922, 0.1398, 0.6745], ["O", 0.2568, 0.0398, 0.5236], ["Zn", 0.856, 0.9314, 0.7637], ["O", 0.2816, 0.4719, 0.6324], ["Ga", 0.4259, 0.5083, 0.7649], ["O", 0.6736, 0.1858, 0.7893], ["Ga", 0.2205, 0.9969, 0.8897], ["O", 0.8449, 0.6203, 0.8278], ["Zn", 0.5406, 0.8975, 0.6998], ["Ga", 0.5155, 0.5129, 0.8548], ["Ga", 0.3657, 0.7076, 0.722], ["O", 0.4388, 0.8325, 0.7402], ["Ga", 0.3711, 0.2456, 0.869], ["Ga", 0.1011, 0.9699, 0.6036], ["O", 0.755, 0.6378, 0.9434], ["O", 0.3701, 0.6328, 0.6736], ["O", 0.4565, 0.6213, 0.5947], ["Ga", 0.2257, 0.3288, 0.6453], ["O", 0.2237, 0.918, 0.7666], ["Ga", 0.9561, 0.3509, 0.7791], ["O", 0.2261, 0.7775, 0.6987], ["Ga", 0.9567, 0.1161, 0.9145], ["Ga", 0.6399, 0.6719, 0.7428], ["O", 0.1816, 0.5999, 0.5519], ["O", 0.4623, 0.9334, 0.6539], ["O", 0.1117, 0.4792, 0.9374], ["O", 0.3549, 0.8724, 0.9868], ["O", 0.8472, 0.4033, 0.6877], ["O", 0.4712, 0.1124, 0.6141], ["Ga", 0.9069, 0.0607, 0.5411], ["O", 0.8374, 0.9082, 0.5498], ["O", 0.2464, 0.2838, 0.9004], ["O", 0.9002, 0.8565, 0.9787], ["O", 0.8072, 0.9248, 0.8201], ["Zn", 0.5143, 0.7631, 0.5686], ["O", 0.8766, 0.1667, 0.6683], ["O", 0.869, 0.6581, 0.6848], ["O", 0.4519, 0.6424, 0.8902], ["O", 0.9651, 0.2606, 0.8956], ["Ga", 0.8149, 0.605, 0.8834], ["Ga", 0.0689, 0.69, 0.5804], ["O", 0.3429, 0.4344, 0.9558], ["O", 0.741, 0.7793, 0.871], ["Ga", 0.9195, 0.3039, 0.5002], ["Ga", 0.5102, 0.4964, 0.5627], ["O", 0.1954, 0.3094, 0.5912], ["Ga", 0.8294, 0.2104, 0.6157], ["O", 0.5619, 0.2548, 0.9406], ["O", 0.74, 0.8996, 0.9314], ["Ga", 0.3215, 0.035, 0.76], ["Ga", 0.8659, 0.5335, 0.7175], ["O", 0.8908, 0.4436, 0.5255], ["O", 0.5192, 0.5625, 0.4689], ["Ga", 0.0663, 0.1111, 0.7526], ["O", 0.6074, 0.9826, 0.7451], ["O", 0.3665, 0.8129, 0.5506], ["Ga", 0.1702, 0.3843, 0.827], ["Ga", 0.8328, 0.7742, 0.9395], ["Ga", 0.5643, 0.9859, 0.6184], ["O", 0.1422, 0.142, 0.4512], ["Ga", 0.362, 0.0685, 0.6541], ["Ga", 0.983, 0.3811, 0.9317], ["Ga", 0.6892, 0.8751, 0.532], ["O", 0.8833, 0.394, 0.974], ["Ga", 0.7962, 0.8027, 0.6857], ["O", 0.7971, 0.7928, 0.631], ["O", 0.2934, 0.7591, 0.8332], ["O", 0.0631, 0.2562, 0.9612], ["Ga", 0.305, 0.275, 0.7714], ["Ga", 0.5779, 0.9093, 0.9298], ["O", 0.2052, 0.5126, 0.8555], ["O", 0.5363, 0.4341, 0.6751], ["O", 0.3039, 0.1268, 0.9677], ["Ga", 0.9619, 0.2963, 0.6897], ["O", 0.1121, 0.0674, 0.922], ["O", 0.8508, 0.933, 0.7075], ["Ga", 0.4901, 0.0351, 0.8577], ["O", 0.1785, 0.805, 0.4903], ["O", 0.2594, 0.8479, 0.9056], ["O", 0.6278, 0.7322, 0.5289], ["O", 0.9351, 0.7047, 0.9055], ["Ga", 0.5723, 0.1321, 0.7566], ["Ga", 0.261, 0.6125, 0.816], ["O", 0.1224, 0.5475, 0.6952], ["O", 0.5982, 0.4261, 0.8176], ["O", 0.9273, 0.3101, 0.5934], ["O", 0.2926, 0.6024, 0.7568], ["O", 0.4436, 0.401, 0.8861], ["O", 0.9618, 0.956, 0.6315], ["Ga", 0.1877, 0.8627, 0.8133], ["O", 0.3696, 0.3868, 0.4473], ["O", 0.1799, 0.7015, 0.6199], ["O", 0.5861, 0.0273, 0.9657], ["O", 0.6553, 0.1278, 0.4425], ["O", 0.0377, 0.8143, 0.8235], ["O", 0.0638, 0.2565, 0.5199], ["O", 0.5501, 0.7655, 0.9512], ["O", 0.5812, 0.5109, 0.9558], ["O", 0.6278, 0.7558, 0.79], ["Ga", 0.593, 0.6373, 0.9224], ["Ga", 0.6847, 0.1765, 0.9121], ["O", 0.6117, 0.8972, 0.5791], ["O", 0.2735, 0.6127, 0.4706], ["Ga", 0.3829, 0.7782, 0.8786], ["O", 0.4195, 0.1545, 0.7665], ["Ga", 0.5354, 0.8802, 0.7792], ["Zn", 0.3019, 0.7014, 0.5835], ["O", 0.0274, 0.3299, 0.8262], ["Ga", 0.7655, 0.9383, 0.8743], ["O", 0.5029, 0.6089, 0.7363], ["O", 0.734, 0.2712, 0.8727], ["Ga", 0.4673, 0.3091, 0.6972], ["Ga", 0.9738, 0.6876, 0.7996], ["O", 0.2156, 0.9941, 0.6396], ["O", 0.5768, 0.1992, 0.7065], ["O", 0.978, 0.242, 0.7409], ["Ga", 0.8123, 0.9371, 0.6069], ["Ga", 0.945, 0.0235, 0.6783], ["Zn", 0.7693, 0.043, 0.4708], ["O", 0.6557, 0.5658, 0.8782], ["O", 0.7806, 0.6368, 0.4757], ["O", 0.4519, 0.9648, 0.8117], ["Ga", 0.8428, 0.6406, 0.6312], ["O", 0.3218, 0.0259, 0.7052], ["O", 0.1888, 0.3982, 0.7723], ["O", 0.4894, 0.8922, 0.8861], ["Ga", 0.9824, 0.9629, 0.8329], ["O", 0.039, 0.5574, 0.4707], ["O", 0.7521, 0.5207, 0.6187], ["O", 0.8439, 0.1646, 0.5057], ["O", 0.3522, 0.243, 0.6653], ["O", 0.897, 0.4674, 0.8917], ["O", 0.8146, 0.127, 0.9418], ["O", 0.8673, 0.9131, 0.4516], ["O", 0.2078, 0.1531, 0.7645], ["Zn", 0.2632, 0.4497, 0.9046], ["Ga", 0.7647, 0.7675, 0.8171], ["Ga", 0.9101, 0.5822, 0.5009], ["Ga", 0.1467, 0.6453, 0.5006], ["O", 0.702, 0.0012, 0.6448], ["O", 0.0861, 0.8483, 0.5711], ["O", 0.6442, 0.0411, 0.8843], ["O", 0.0469, 0.0925, 0.5727], ["O", 0.8251, 0.3619, 0.8087], ["Ga", 0.8805, 0.3397, 0.8588], ["O", 0.409, 0.5463, 0.8161], ["Ga", 0.6426, 0.6021, 0.5004], ["O", 0.1109, 0.6213, 0.7918], ["Zn", 0.5289, 0.2574, 0.6118], ["Ga", 0.0636, 0.2508, 0.575], ["O", 0.0953, 0.2813, 0.6663], ["O", 0.7385, 0.554, 0.7483], ["Ga", 0.139, 0.53, 0.7466], ["Zn", 0.6952, 0.417, 0.6569], ["O", 0.388, 0.8907, 0.4645], ["O", 0.887, 0.349, 0.4497], ["O", 0.6555, 0.7732, 0.7033], ["O", 0.9126, 0.0048, 0.8794], ["Zn", 0.0282, 0.8567, 0.5174], ["Zn", 0.2462, 0.7951, 0.9572], ["Ga", 0.303, 0.8974, 0.5116], ["Zn", 0.8568, 0.4617, 0.58], ["O", 0.4056, 0.3681, 0.7428], ["Zn", 0.2536, 0.4574, 0.5737], ["O", 0.6406, 0.4921, 0.5368], ["O", 0.2995, 0.2953, 0.8248], ["O", 0.3769, 0.4648, 0.535], ["Zn", 0.7397, 0.4986, 0.8012], ["Ga", 0.1924, 0.1978, 0.9397], ["O", 0.6444, 0.9508, 0.4897], ["O", 0.1449, 0.9874, 0.8438], ["O", 0.9548, 0.6001, 0.5981], ["O", 0.9729, 0.4885, 0.7531], ["Ga", 0.2038, 0.9288, 0.6935], ["Ga", 0.4345, 0.5186, 0.642], ["Ga", 0.3746, 0.5023, 0.4845], ["O", 0.6899, 0.2627, 0.6321], ["O", 0.9954, 0.6952, 0.5251], ["Ga", 0.137, 0.1144, 0.5041], ["O", 0.5123, 0.1957, 0.8524], ["O", 0.0748, 0.0214, 0.7071], ["O", 0.0137, 0.0107, 0.4999], ["O", 0.8128, 0.0889, 0.5846], ["O", 0.8638, 0.7606, 0.7704], ["Ga", 0.6357, 0.2749, 0.829], ["O", 0.4887, 0.4041, 0.6034], ["O", 0.9735, 0.0332, 0.7849], ["O", 0.1393, 0.683, 0.9728], ["O", 0.3492, 0.0828, 0.8809]]}, "structure_after_r2scan": {"lattice_angstrom": [[11.81, 0.0, 0.0], [0.0, 11.81, 0.0], [0.0, 0.0, 34.575]], "sites_fractional": [["In", 0.0056, 0.0029, 0.4319], ["In", 0.2536, 0.2449, 0.4247], ["In", 0.9833, 0.4656, 0.4204], ["In", 0.2735, 0.7628, 0.4353], ["In", 0.5154, 0.9861, 0.4404], ["In", 0.7482, 0.2444, 0.4189], ["In", 0.4827, 0.4803, 0.4144], ["In", 0.7753, 0.7631, 0.4291], ["P", 0.1301, 0.3678, 0.3816], ["P", 0.387, 0.1122, 0.3899], ["P", 0.1309, 0.8716, 0.39], ["P", 0.3699, 0.6341, 0.3827], ["P", 0.6287, 0.3742, 0.3793], ["P", 0.884, 0.1175, 0.383], ["P", 0.623, 0.865, 0.3885], ["P", 0.8801, 0.6237, 0.3846], ["In", 0.9995, 0.2466, 0.3402], ["In", 0.2513, 0.9996, 0.3448], ["In", 0.0066, 0.7539, 0.3429], ["In", 0.2495, 0.5035, 0.3409], ["In", 0.4942, 0.2405, 0.342], ["In", 0.7459, 0.9942, 0.3439], ["In", 0.5022, 0.7512, 0.3414], ["In", 0.754, 0.5072, 0.34], ["P", 0.125, 0.125, 0.2989], ["P", 0.375, 0.375, 0.2989], ["P", 0.125, 0.625, 0.2989], ["P", 0.375, 0.875, 0.2989], ["P", 0.625, 0.125, 0.2989], ["P", 0.875, 0.375, 0.2989], ["P", 0.625, 0.625, 0.2989], ["P", 0.875, 0.875, 0.2989], ["In", 0.0, 0.0, 0.2562], ["In", 0.25, 0.25, 0.2562], ["In", 0.0, 0.5, 0.2562], ["In", 0.25, 0.75, 0.2562], ["In", 0.5, 0.0, 0.2562], ["In", 0.75, 0.25, 0.2562], ["In", 0.5, 0.5, 0.2562], ["In", 0.75, 0.75, 0.2562], ["P", 0.125, 0.375, 0.2135], ["P", 0.375, 0.125, 0.2135], ["P", 0.125, 0.875, 0.2135], ["P", 0.375, 0.625, 0.2135], ["P", 0.625, 0.375, 0.2135], ["P", 0.875, 0.125, 0.2135], ["P", 0.625, 0.875, 0.2135], ["P", 0.875, 0.625, 0.2135], ["In", 0.0, 0.25, 0.1708], ["In", 0.25, 0.0, 0.1708], ["In", 0.0, 0.75, 0.1708], ["In", 0.25, 0.5, 0.1708], ["In", 0.5, 0.25, 0.1708], ["In", 0.75, 0.0, 0.1708], ["In", 0.5, 0.75, 0.1708], ["In", 0.75, 0.5, 0.1708], ["P", 0.125, 0.125, 0.1281], ["P", 0.375, 0.375, 0.1281], ["P", 0.125, 0.625, 0.1281], ["P", 0.375, 0.875, 0.1281], ["P", 0.625, 0.125, 0.1281], ["P", 0.875, 0.375, 0.1281], ["P", 0.625, 0.625, 0.1281], ["P", 0.875, 0.875, 0.1281], ["In", 0.9856, 0.0127, 0.0864], ["In", 0.2459, 0.2588, 0.0855], ["In", 0.9924, 0.5071, 0.0861], ["In", 0.2518, 0.7471, 0.0855], ["In", 0.5118, 0.9923, 0.0866], ["In", 0.7353, 0.2603, 0.0828], ["In", 0.5021, 0.4953, 0.0813], ["In", 0.7501, 0.7479, 0.0842], ["P", 0.1179, 0.385, 0.0431], ["P", 0.3917, 0.1337, 0.0494], ["P", 0.1194, 0.8859, 0.0482], ["P", 0.3575, 0.6147, 0.0391], ["P", 0.611, 0.3676, 0.0349], ["P", 0.852, 0.1179, 0.04], ["P", 0.6339, 0.8776, 0.0401], ["P", 0.8621, 0.6142, 0.0395], ["In", 0.9568, 0.2796, 0.0108], ["In", 0.26, 0.006, 0.0135], ["In", 0.9961, 0.7553, 0.0107], ["In", 0.2083, 0.5105, 0.9905], ["In", 0.4617, 0.1534, 0.9813], ["In", 0.7521, 0.9925, 0.9845], ["In", 0.4757, 0.7672, 0.0083], ["In", 0.7257, 0.495, 0.9871], ["Zn", 0.0344, 0.6228, 0.9251], ["Ga", 0.1836, 0.6344, 0.6655], ["Ga", 0.468, 0.3944, 0.9361], ["Zn", 0.6645, 0.135, 0.6729], ["O", 0.2353, 0.0335, 0.5242], ["Zn", 0.8354, 0.9217, 0.7621], ["O", 0.2553, 0.4672, 0.6317], ["Ga", 0.3991, 0.5024, 0.7641], ["O", 0.6456, 0.1856, 0.7866], ["Ga", 0.1963, 0.9914, 0.8888], ["O", 0.8193, 0.6149, 0.8267], ["Zn", 0.5118, 0.8921, 0.6985], ["Ga", 0.4906, 0.509, 0.8538], ["Ga", 0.3385, 0.7016, 0.7211], ["O", 0.4112, 0.8268, 0.7391], ["Ga", 0.3469, 0.2393, 0.8675], ["Ga", 0.0738, 0.9642, 0.6021], ["O", 0.7351, 0.6322, 0.9422], ["O", 0.3436, 0.629, 0.6723], ["O", 0.4323, 0.6166, 0.594], ["Ga", 0.1983, 0.3241, 0.644], ["O", 0.1963, 0.913, 0.7656], ["Ga", 0.9297, 0.346, 0.7779], ["O", 0.197, 0.7713, 0.6978], ["Ga", 0.9344, 0.111, 0.9131], ["Ga", 0.6127, 0.6659, 0.7413], ["O", 0.1599, 0.5951, 0.551], ["O", 0.4357, 0.928, 0.6522], ["O", 0.091, 0.4776, 0.9357], ["O", 0.3434, 0.8711, 0.9869], ["O", 0.8195, 0.3982, 0.6858], ["O", 0.4426, 0.1066, 0.6122], ["Ga", 0.8837, 0.0555, 0.5397], ["O", 0.8143, 0.904, 0.5486], ["O", 0.2231, 0.2782, 0.8989], ["O", 0.8847, 0.8509, 0.9774], ["O", 0.7831, 0.9188, 0.8186], ["Zn", 0.4922, 0.756, 0.5675], ["O", 0.8483, 0.1607, 0.6668], ["O", 0.8406, 0.6523, 0.6827], ["O", 0.428, 0.6377, 0.8893], ["O", 0.9411, 0.2556, 0.8946], ["Ga", 0.7919, 0.5991, 0.8825], ["Ga", 0.0431, 0.6845, 0.5784], ["O", 0.3231, 0.4307, 0.9542], ["O", 0.7151, 0.7744, 0.8693], ["Ga", 0.9013, 0.2986, 0.4991], ["Ga", 0.4883, 0.492, 0.5623], ["O", 0.1705, 0.3049, 0.59], ["Ga", 0.8021, 0.2055, 0.6141], ["O", 0.5411, 0.2489, 0.9386], ["O", 0.7206, 0.8925, 0.9305], ["Ga", 0.2907, 0.0307, 0.7573], ["Ga", 0.8388, 0.5283, 0.7158], ["O", 0.8684, 0.4378, 0.524], ["O", 0.5039, 0.5573, 0.4691], ["Ga", 0.0377, 0.1067, 0.7506], ["O", 0.5785, 0.977, 0.7436], ["O", 0.3445, 0.807, 0.5501], ["Ga", 0.1444, 0.3769, 0.8262], ["Ga", 0.8146, 0.7685, 0.939], ["Ga", 0.537, 0.981, 0.6166], ["O", 0.1314, 0.1379, 0.4512], ["Ga", 0.3338, 0.0617, 0.6523], ["Ga", 0.9633, 0.3775, 0.9302], ["Ga", 0.6669, 0.8698, 0.5306], ["O", 0.8679, 0.3924, 0.9734], ["Ga", 0.7668, 0.7968, 0.6837], ["O", 0.7675, 0.7877, 0.629], ["O", 0.2668, 0.7533, 0.8328], ["O", 0.0451, 0.2556, 0.9598], ["Ga", 0.278, 0.2691, 0.7701], ["Ga", 0.5582, 0.9016, 0.9297], ["O", 0.1804, 0.5054, 0.8543], ["O", 0.5087, 0.4285, 0.6742], ["O", 0.2828, 0.1244, 0.9676], ["Ga", 0.9335, 0.291, 0.688], ["O", 0.0891, 0.0633, 0.921], ["O", 0.8228, 0.9259, 0.7059], ["Ga", 0.4678, 0.0286, 0.8577], ["O", 0.1615, 0.7999, 0.4891], ["O", 0.2365, 0.8437, 0.9052], ["O", 0.6078, 0.7259, 0.5286], ["O", 0.9135, 0.6994, 0.9039], ["Ga", 0.5441, 0.1261, 0.7552], ["Ga", 0.2346, 0.6068, 0.8154], ["O", 0.0973, 0.5408, 0.6943], ["O", 0.5718, 0.4212, 0.8164], ["O", 0.9005, 0.3053, 0.592], ["O", 0.2657, 0.5962, 0.7556], ["O", 0.4208, 0.3949, 0.8845], ["O", 0.9344, 0.9489, 0.6299], ["Ga", 0.1623, 0.8576, 0.8125], ["O", 0.3587, 0.3818, 0.4466], ["O", 0.1519, 0.6954, 0.6188], ["O", 0.5675, 0.0216, 0.9643], ["O", 0.6438, 0.1206, 0.4403], ["O", 0.0119, 0.8094, 0.8217], ["O", 0.044, 0.2518, 0.5195], ["O", 0.5313, 0.758, 0.9508], ["O", 0.5616, 0.5034, 0.9545], ["O", 0.6026, 0.7501, 0.7882], ["Ga", 0.5706, 0.6304, 0.9217], ["Ga", 0.6634, 0.1703, 0.9109], ["O", 0.5857, 0.8945, 0.5768], ["O", 0.2576, 0.6075, 0.4695], ["Ga", 0.3592, 0.7739, 0.8778], ["O", 0.3913, 0.1465, 0.7653], ["Ga", 0.5086, 0.8742, 0.7781], ["Zn", 0.276, 0.6981, 0.583], ["O", 0.0015, 0.3224, 0.8246], ["Ga", 0.7425, 0.9321, 0.8732], ["O", 0.4754, 0.6031, 0.7354], ["O", 0.71, 0.2652, 0.8711], ["Ga", 0.4394, 0.3033, 0.696], ["Ga", 0.9476, 0.6814, 0.799], ["O", 0.1882, 0.987, 0.6381], ["O", 0.5474, 0.192, 0.7047], ["O", 0.95, 0.2375, 0.7392], ["Ga", 0.7855, 0.9325, 0.605], ["Ga", 0.9159, 0.017, 0.6766], ["Zn", 0.7562, 0.0325, 0.4677], ["O", 0.6319, 0.5604, 0.8771], ["O", 0.7635, 0.6299, 0.4751], ["O", 0.431, 0.9561, 0.8124], ["Ga", 0.8147, 0.6359, 0.6289], ["O", 0.293, 0.0186, 0.7031], ["O", 0.1617, 0.3924, 0.7714], ["O", 0.4659, 0.8869, 0.8868], ["Ga", 0.9573, 0.958, 0.8315], ["O", 0.0244, 0.5486, 0.4709], ["O", 0.7244, 0.515, 0.6171], ["O", 0.8248, 0.1598, 0.5039], ["O", 0.3241, 0.2374, 0.664], ["O", 0.8733, 0.4616, 0.8903], ["O", 0.793, 0.1212, 0.9405], ["O", 0.8565, 0.9068, 0.4497], ["O", 0.1794, 0.1497, 0.7614], ["Zn", 0.2407, 0.4442, 0.9036], ["Ga", 0.7387, 0.762, 0.8157], ["Ga", 0.8936, 0.5757, 0.4998], ["Ga", 0.1304, 0.6403, 0.4994], ["O", 0.6745, 0.9966, 0.6429], ["O", 0.063, 0.8432, 0.5696], ["O", 0.6226, 0.0359, 0.8829], ["O", 0.0214, 0.088, 0.572], ["O", 0.7995, 0.3578, 0.8074], ["Ga", 0.8559, 0.3338, 0.8577], ["O", 0.3831, 0.5418, 0.8151], ["Ga", 0.6269, 0.5954, 0.5006], ["O", 0.0841, 0.6142, 0.7911], ["Zn", 0.4997, 0.2518, 0.6107], ["Ga", 0.0379, 0.2462, 0.5745], ["O", 0.0661, 0.2763, 0.6638], ["O", 0.7115, 0.5481, 0.7465], ["Ga", 0.1125, 0.5244, 0.7457], ["Zn", 0.6672, 0.4113, 0.6554], ["O", 0.3723, 0.8878, 0.4644], ["O", 0.8763, 0.3432, 0.4484], ["O", 0.6263, 0.7665, 0.7013], ["O", 0.8889, 0.0003, 0.8779], ["Zn", 0.0118, 0.8528, 0.5153], ["Zn", 0.2335, 0.7948, 0.9579], ["Ga", 0.2843, 0.8931, 0.511], ["Zn", 0.8274, 0.4558, 0.5779], ["O", 0.3781, 0.3623, 0.7416], ["Zn", 0.2315, 0.4522, 0.5726], ["O", 0.6213, 0.4868, 0.5376], ["O", 0.2733, 0.2874, 0.8234], ["O", 0.356, 0.4601, 0.5342], ["Zn", 0.7129, 0.4934, 0.7996], ["Ga", 0.1716, 0.1923, 0.9388], ["O", 0.6299, 0.9414, 0.4868], ["O", 0.1197, 0.9821, 0.8429], ["O", 0.9255, 0.5971, 0.5952], ["O", 0.9464, 0.4824, 0.7511], ["Ga", 0.1743, 0.9222, 0.6917], ["Ga", 0.4079, 0.5137, 0.6412], ["Ga", 0.3587, 0.4975, 0.4836], ["O", 0.6624, 0.257, 0.6304], ["O", 0.9758, 0.6919, 0.5231], ["Ga", 0.1183, 0.1108, 0.504], ["O", 0.4878, 0.1891, 0.8509], ["O", 0.0459, 0.0154, 0.7054], ["O", 0.9952, 0.0074, 0.4989], ["O", 0.7879, 0.0846, 0.583], ["O", 0.8387, 0.7531, 0.7688], ["Ga", 0.61, 0.2698, 0.8279], ["O", 0.4612, 0.3988, 0.6024], ["O", 0.9483, 0.0273, 0.7833], ["O", 0.1251, 0.6808, 0.9709], ["O", 0.3251, 0.0771, 0.8798]]}, "definitions": "The barrier for holes is the channel's valence edge less the insulator's, and that for electrons is the insulator's conduction edge less the channel's. By our own rule, the glass's valence edge passes over one filled level for every 20 anions, which in oxides usually puts it 0.2 to 0.7 eV under the highest, and with nitrogen can put it further. Its conduction edge passes over up to as many empty levels that are spread over fewer than ten atoms.", "run_times": ["r²SCAN and HSE06 on the channel's crystal in our DFT code (8 atoms): 28 s on 16 vCPUs (AMD EPYC).", "melt, quench and vibrations of the glass with PET-MAD, 6 runs (132 atoms): 1,485 to 2,927 s each on 4 vCPUs (AMD EPYC, Intel Xeon).", "r²SCAN relaxation of the glass in our DFT code, 6 runs (132 atoms): 307 to 552 s each on 16 vCPUs (Intel Xeon).", "levels of the glass in our DFT code, once with HSE06 and twice with dielectric-dependent PBE0, 6 runs (132 atoms): 483 to 1,425 s each on 16 vCPUs (AMD EPYC, Intel Xeon).", "melt and quench of the insulator on the channel with PET-MAD, 10 runs (280 atoms): 836 to 1,885 s each on 16 vCPUs (AMD EPYC, Intel Xeon).", "r²SCAN relaxation of the stack in our DFT code, 10 runs (280 atoms): 402 to 756 s each on 16 vCPUs (Intel Xeon)."]}